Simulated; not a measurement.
{"formula": "Sm5Ru2", "space_group": "C2/c", "property": "relaxed structure and formation energy", "method": {"name": "r²SCAN", "program": "our DFT code", "known_error": "On compounds of trivalent lanthanides with 4f in the core in our tests, it missed measured volumes by 1.5% and five formation enthalpies by 0.1 eV per atom on average. Its competing phases and elements may have used one too. Put on one zero, their energies agreed within 0.13 meV per atom in nine of ten, but about one magnetic run in fifty ended in another state."}, "notes": ["A learned potential took the relaxation's first steps, and DFT finished it. No distortion of lower symmetry was looked for, except any that an order of spins or orbitals brings, so the crystal may be unstable against one.", "The hull is built from a list of measured and predicted phases of these elements, in the same method. Most of those were relaxed by a learned potential and then loosely by DFT, which in a few left the potential's cell as it was.", "The states at the Fermi level are averaged over about 0.1 eV.", "A label such as Sm1 counts that element's sites, in the structure's order.", "Our list of phases has no other structure of this formula, so none was compared.", "Sm is calculated as trivalent, with its 4f electrons held in the core, so their moment and levels are left out. Its PAW file is pslibrary's, regenerated with an added f projector that was set by agreement with VASP."], "values": {"formation_energy_eV_per_atom": -0.283, "energy_above_hull_meV_per_atom": 0, "band_gap_eV": 0.0, "states_at_fermi_level_per_eV_per_atom": 0.79, "unenhanced_sommerfeld_coefficient_mJ_per_K2_per_mol_of_atoms": 1.86, "density_g_per_cm3": 8.32, "volume_Å3_per_atom": 27.19, "magnetic_order_without_4f_moments": "none", "dimensions_of_bonding": 3, "is_polar": false, "nearest_neighbours_Å": {"Sm–Ru": 2.75}, "neighbours": {"Sm1": "4 Ru (2 at 2.94 and 2 at 3.01 Å) and 8 Sm at 3.47 to 3.77 Å", "Sm2": "3 Ru (1 at 2.75, 1 at 2.82 and 1 at 3.51 Å, the nearest two 137° apart) and 7 Sm at 3.52 to 3.72 Å", "Sm3": "3 Ru (1 at 2.84, 1 at 2.97 and 1 at 3.13 Å) and 9 Sm at 3.47 to 3.77 Å", "Ru": "8 Sm at 2.75 to 3.51 Å"}, "lowest_mixture_of_other_formulas": [{"formula": "Sm7Ru3", "space_group": "Pnma", "share_of_atoms": 0.714, "formation_energy_eV_per_atom": -0.287, "structure_is_by_analogy": true}, {"formula": "Sm3Ru", "space_group": "Pnma", "share_of_atoms": 0.286, "formation_energy_eV_per_atom": -0.248, "structure_is_from": "the Materials Project"}], "energy_above_that_mixture_meV_per_atom": -7}, "structure": {"cell": {"a": 16.18, "b": 6.505, "c": 7.283, "beta": 96.76}, "sites": [["Sm", "4e", 0, 0.0752, 0.25], ["Sm", "8f", 0.0934, 0.3889, 0.9112], ["Sm", "8f", 0.2157, 0.0749, 0.3123], ["Ru", "8f", 0.1111, 0.2174, 0.5729]], "relaxed_in": "r²SCAN", "before_relaxation": {"source": "a calculated one from the Materials Project", "space_group": "C2/c", "cell": {"a": 16.182, "b": 6.511, "c": 7.29, "beta": 96.79}, "sites": [["Sm", "4e", 0, 0.0761, 0.25], ["Sm", "8f", 0.0933, 0.3879, 0.9109], ["Sm", "8f", 0.2158, 0.0739, 0.3135], ["Ru", "8f", 0.1109, 0.2177, 0.5736]]}}, "notes_on_the_results": {"notes": ["The formation energy is relative to rhombohedral Sm (with weak antiferromagnetic 5d moments in r²SCAN; another order or stacking of that metal may lie slightly lower) and hcp Ru.", "The relaxed crystal is itself among the listed phases, one from the Materials Project, and the Materials Project or the COD lists a sample in its space group.", "Formation energies here have false steps from one lanthanide to the next. The energy above the hull mostly cancels these steps. These calculations overstate the lanthanides' contraction. In our r²SCAN tests against measured cells, insulators' volumes were typically 2% too large with Pr or Nd and 1 to 2% too small with Dy to Tm, against 0.5% too large with Y, La or Lu.", "No lower state came from starting with parallel or opposed spins.", "In r²SCAN the crystal came out without moments, but a metal with much Sm can have a lower state with weak 5d moments, as the element has. Its formation energy, and any height above the hull, would then be slightly too high."]}, "run_times": {"relaxation_and_ground_state": ["The learned potential PET-OMat, first guess at the structure, which DFT may not use (14 atoms): 11 s on 4 vCPUs (AMD EPYC).", "Our DFT code, r²SCAN single point, 2 runs (14 atoms): 19 s (100 k-points, light settings) and 62 s (30 k-points, spin-polarised) on 4 vCPUs (AMD EPYC).", "Our DFT code, r²SCAN single point, 12 runs (14 atoms): from 14 s to 40 s (both of those: 100 k-points, spin-polarised, light settings) on 16 vCPUs (AMD EPYC), summing to 4.5 min.", "Our DFT code, r²SCAN relaxation (14 atoms, 100 k-points, 6 steps): 48 s on 16 vCPUs (AMD EPYC).", "Our DFT code, r²SCAN single point with band energies (14 atoms, 120 k-points, bands at 172 k-points): 19 s on 16 vCPUs (AMD EPYC).", "Together these used 96 vCPU-minutes."]}}